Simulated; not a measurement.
{"formula": "InAs", "space_group": "F-43m", "property": "a dopant's or impurity's charge states, levels and formation energy", "of": {"defect": "P on As's site"}, "series": ["Guests on As's site in InAs (F-43m)", "P on As's site in different crystals"], "results": {"r²SCAN+rVV10": {"method": {"name": "r²SCAN+rVV10 supercell at one k-point, searched from several starting structures in PBEsol, corrected for its size, and set against HSE06's band edges, with the energies of the states that are stable or nearly so from a larger supercell of 128 atoms at four k-points", "program": "VASP 6.6.1 for the supercells and the alignment of the band edges, and our DFT code for the host's permittivities, gap in HSE06 and competing phases, with our own scripts for the search, the relaxations and the size correction", "known_error": "As it's run here, against 16 measured levels of s and p elements on a site (12 in Si or Ge), this method was 0.09 eV off on average, or 7% of the gap (34% at worst), where guessing mid-gap is 31% off. That passed our mark. It gave no value for 2 more. For impurities of all sorts it missed our pass mark in Ge, since it lacked over a fifth of the levels and it often mistook the change from one guest to another: 29 levels were 24% of the gap off on average, and mostly too high. The tests of the method as it's run here weren't blind: the calculation, and our rules for which values count, were refined after results on those cases had been seen, though nothing was fitted to them. Formation energies were checked only for 8 interstitial 3d metals in Si, and were 0.43 eV (16%) from measured ones on average, and mostly too low.", "formation_energies": "They are VASP's, all lowered by 0.01 eV, which is our DFT code's difference from it on single points at a charge of 0, each with its own elements. That is because VASP's PAW files here are lighter."}, "values": {"host_band_gap_in_HSE06_eV": 0.43, "stable_charges": [0], "transition_levels": [], "formation_energy_with_fermi_level_at_valence_band_top_eV": {"0": 0.03}, "formation_energy_with_fermi_level_in_mid_gap_eV": 0.03, "growth_for_these_energies": {"favours_the_defect": "most", "chemical_potentials_from_elements_at_0_K_eV": {"P": 0.0, "As": -0.02}, "in_equilibrium_with": ["solid InP from the Materials Project"]}}, "bader_charges": {"method": "Bader's partition of r²SCAN+rVV10's density in our DFT code, on VASP's structures and spins, in units of e. They are usually much smaller than formal charges.", "by_the_cell's_charge": {"0": {"guest": -0.95, "atom_that_it_replaces": -0.84, "nearest_neighbours": [{"element": "In", "count": 4, "mean_charge": 0.88, "in_the_perfect_crystal": 0.84}]}}}, "second_code": {"method": "Our DFT code repeated the stable states in r²SCAN+rVV10 as single points on VASP's structures and spins, with its own PAW files and its own energies of the elements. It then searched each for a lower electronic state, with the spin free and the atoms held. The structures, the band edges, any change in a larger supercell and any hydrogen-like estimate are taken from the first calculation, so those aren't checked.", "formation_energy_from_the_elements_in_mid_gap": {"VASP_eV": 0.06, "dft_eV": 0.05}, "search_by_charge": {"0": "It found no state more than 0.05 eV lower."}}}, "HSE06": {"method": {"name": "HSE06 supercell at one k-point, with the atoms relaxed from where r²SCAN+rVV10 left them after a search in PBEsol, and corrected for its size, with r²SCAN+rVV10's changes of energy in a larger supercell of 128 atoms at four k-points", "program": "Our DFT code, after the semilocal runs in VASP 6.6.1, with our own scripts for the search, the relaxations and the size correction", "known_error": "As it's run here, against 18 measured levels of s and p elements on a site (13 in Si or Ge), this method was 0.08 eV off on average, or 9% of the gap (36% at worst), and mostly too high, where guessing mid-gap is 32% off. That passed our mark. For impurities of all sorts it missed our pass mark in Ge, since it lacked over a fifth of the levels and it often mistook the change from one guest to another: 30 levels were 24% of the gap off on average, and mostly too high. The tests of the method as it's run here weren't blind: the calculation, and our rules for which values count, were refined after results on those cases had been seen, though nothing was fitted to them."}, "values": {"host_band_gap_eV": 0.43, "stable_charges": [0], "transition_levels": []}}, "DD-RSH-CAM": {"method": {"name": "DD-RSH-CAM supercell at one k-point, with the atoms relaxed from where r²SCAN+rVV10 left them after a search in PBEsol, and corrected for its size, with r²SCAN+rVV10's changes of energy in a larger supercell of 128 atoms at four k-points", "program": "Our DFT code, after the semilocal runs in VASP 6.6.1, with our own scripts for the search, the relaxations and the size correction", "known_error": "As it's run here, against 16 measured levels of s and p elements on a site (13 in Si or Ge), this method was 0.10 eV off on average, or 10% of the gap (42% at worst), and mostly too high, where guessing mid-gap is 31% off. That passed our mark. It gave no value for 2 more. For impurities of all sorts it missed our pass mark in Ge, since it lacked over a fifth of the levels and it often mistook the change from one guest to another: 30 levels were 23% of the gap off on average, and mostly too high. The tests of the method as it's run here weren't blind: the calculation, and our rules for which values count, were refined after results on those cases had been seen, though nothing was fitted to them."}, "values": {"host_band_gap_eV": 0.53, "stable_charges": [0], "transition_levels": []}}}, "agreement": "The functionals r²SCAN+rVV10, HSE06 and DD-RSH-CAM agree that this defect stays neutral, with no donor or acceptor level. These results aren't independent: the hybrids start from r²SCAN+rVV10's structures and spins, or from each other's, and try no other charge, and r²SCAN+rVV10 takes HSE06's band edges.", "formation_energy_from_the_elements_in_mid_gap": {"about": "The guest comes from its element at 0 K, and any atom that it replaces returns to its own, so no compound limits their chemical potentials. The Fermi level is in the middle of HSE06's gap, and each method has its own lowest charge there. The elements have r²SCAN's structures and magnetic orders in each method, but for weak moments and moves worth under 0.05 eV, and any change that r²SCAN found in a larger supercell is added in each. Unless it's noted otherwise, the r²SCAN and rev-vdW-DF2 values are VASP's, shifted by our DFT code's difference from it on single points in r²SCAN. The HSE06 value comes from the same code and supercells as its levels, with no dispersion forces. The rev-vdW-DF2 value comes from single points in VASP on r²SCAN's structures and spins, at each charge within 0.5 eV of the lowest in r²SCAN. HSE06's and rev-vdW-DF2's formation energies haven't been checked against measurements.", "r²SCAN+rVV10": {"program": "VASP, shifted towards our DFT code", "charge": 0, "energy_eV": 0.05}, "HSE06": {"program": "our DFT code", "charge": 0, "energy_eV": 0.04, "by_charge_with_fermi_level_at_valence_band_top_eV": {"0": 0.04}}, "rev-vdW-DF2": {"program": "VASP, shifted towards our DFT code", "charge": 0, "energy_eV": -0.01}, "agreement": {"on_the_sign": "too near zero to tell", "spread_eV": 0.06}}, "explaining_quantities": {"about": "These are for the first supercell, and the charges that came out stable, except those whose energy is only an estimate. Each functional relaxes from the last one's structure, and stops once it's predicted to gain under 8 meV more (16 in r²SCAN, after its first step), so distances may be a few hundredths of an Å off its own minimum, or still the last one's. One k-point can split bonds that should be equal, by as much as 6% for a soft centre in a narrow gap, and so a splitting of that size doesn't show a real distortion. A guest's move off its site may be false too. Orbitals are Kohn–Sham ones at the supercell's one k-point, which misses the band edges, and count from that functional's own valence-band top with no correction for the cell's charge, so they aren't transition levels. The nearest atoms needn't all be bonded.", "host_band_edges_on_r²SCAN+rVV10's_structure_with_the_mean_potentials_aligned": {"r²SCAN+rVV10": {"valence_band_top_eV": 0.0, "conduction_band_bottom_eV": 0.13}, "HSE06": {"valence_band_top_eV": -0.16, "conduction_band_bottom_eV": 0.26}}, "host_static_permittivity_in_HSE06_principal_values": [14.7, 14.7, 14.7], "r²SCAN+rVV10": {"moments_and_shares": "within VASP's atomic spheres", "nearest_atoms_of_the_replaced_atom_Å": {"In": [2.63, 2.63, 2.64, 2.64]}, "by_charge": {"0": {"no_atom_moved_in_this_functional": true, "nearest_atoms_Å": {"In": [2.57, 2.58, 2.58, 2.58]}, "guest_off_its_site_Å": 0.01, "largest_move_of_a_host_atom_Å": 0.06, "the_cell's_moment_μB": 0, "highest_filled_orbital": {"eV": -0.1, "percent_on_the_guest": 2}, "lowest_empty_orbital": {"eV": 1.53, "percent_on_the_guest": 3}}}}, "HSE06": {"moments_and_shares": "Hirshfeld's and Voronoi's, in our DFT code", "nearest_atoms_of_the_replaced_atom_Å": {"In": [2.63, 2.63, 2.64, 2.64]}, "by_charge": {"0": {"no_atom_moved_in_this_functional": true, "nearest_atoms_Å": {"In": [2.57, 2.58, 2.58, 2.58]}, "guest_off_its_site_Å": 0.01, "largest_move_of_a_host_atom_Å": 0.06, "the_cell's_moment_μB": 0, "highest_filled_orbital": {"eV": -0.16, "percent_on_the_guest": 2}, "lowest_empty_orbital": {"eV": 1.93, "percent_on_the_guest": 3}}}}, "DD-RSH-CAM": {"moments_and_shares": "Hirshfeld's and Voronoi's, in our DFT code", "nearest_atoms_of_the_replaced_atom_Å": {"In": [2.63, 2.63, 2.64, 2.64]}, "by_charge": {"0": {"no_atom_moved_in_this_functional": true, "nearest_atoms_Å": {"In": [2.57, 2.58, 2.58, 2.58]}, "guest_off_its_site_Å": 0.01, "largest_move_of_a_host_atom_Å": 0.06, "the_cell's_moment_μB": 0, "highest_filled_orbital": {"eV": -0.15, "percent_on_the_guest": 2}, "lowest_empty_orbital": {"eV": 2.01, "percent_on_the_guest": 3}}}}}, "structure": {"host": {"relaxed_in": "r²SCAN+rVV10", "relaxed_by": "our DFT code", "cell": {"a": 6.082}, "sites": [["In", "4a", 0, 0, 0], ["As", "4c", 0.25, 0.25, 0.25]], "starting_structure": "a measured one from the Crystallography Open Database"}, "defect_in_r²SCAN+rVV10": {"supercell_vectors_Å": [[9.123, 0.0, -9.123], [0.0, 9.123, -9.123], [9.123, 9.123, 0.0]], "the_16_nearest_atoms_from_the_guest_by_charge_Å": {"0": [["In", -1.48, -1.49, -1.49], ["In", 1.49, -1.49, 1.49], ["In", 1.49, 1.49, -1.49], ["In", -1.49, 1.49, 1.49], ["As", 0.0, 3.03, 3.03], ["As", -3.03, 0.0, 3.03], ["As", -3.03, 3.03, 0.0], ["As", -3.03, -3.04, -0.01], ["As", 0.01, -3.04, 3.03], ["As", 3.03, 0.0, -3.03], ["As", -3.03, -0.01, -3.04], ["As", 3.03, -3.03, 0.0], ["As", 3.04, 3.03, -0.01], ["As", 0.0, 3.03, -3.04], ["As", 0.0, -3.04, -3.03], ["As", 3.04, -0.01, 3.03]]}}}, "notes": {"on all the methods": ["Charges from +2 to −2 were calculated, in a supercell of 54 atoms whose images lie 12.9 Å apart. There, at one mean-value k-point, away from Γ, VASP relaxed 20 defect structures with PBEsol, and then, with r²SCAN+rVV10, the best at each charge that the defect held. A relaxation stops, often at its first step in the second functional, once it is predicted to gain under 4 meV more in the first or 8 meV in the second (16 after its first step), and that gain is counted. One that runs out of steps may have up to 50 meV left. The size correction (after Kumagai and Oba) uses a static permittivity of 14.7, from our DFT code's perturbation theory with HSE06. Of the structures in PBEsol, 4 began from random distortions, at a charge of 0. Where PBEsol left other forms near the best there, the lowest few were relaxed in r²SCAN+rVV10 too. That stage found no clearly lower state that is counted.", "At a charge of 0, it has 4 In at 2.58 Å, where As had 4 In at 2.63 Å.", "An electron that might trap itself beside it wasn't sought.", "Only the nearest neighbours are listed, so longer bonds may be left out.", "Every value leaves out spin–orbit coupling, which in r²SCAN+rVV10 narrows the host's gap by 0.11 eV (80%).", "The host was relaxed with its symmetry kept. On a coarser k-mesh that both codes took, VASP's gap with the supercell's PAW files differs from our DFT code's in HSE06 by −0.006 eV (−1.5%), and in DD-RSH-CAM by −0.042 eV (−7.8%). The conduction-band bottom is set by our DFT code's gap, so depths below it from VASP's cells would change by as much against VASP's own.", "DD-RSH-CAM's share of exact exchange comes from the electronic permittivity in HSE06, since r²SCAN nearly closes the gap, and wasn't made self-consistent. Fitted to the screening in the random-phase approximation on r²SCAN's bands, its inverse range is 1.17 Å⁻¹.", "Spin–orbit coupling closes the host's gap in r²SCAN, or nearly does, and may invert its bands, so that gap's change may understate how far the edges move.", "The search can still miss a lower structure. In 91 settled defects of a random sample, twelve further random starting structures at each charge that they held lowered the least energy at some Fermi level by over 0.1 eV in 11, in r²SCAN's first supercell. The median of those falls was 0.4 eV (17% of the gap), and the largest 1.9 eV. Counting unstable charges too, 27 of 424 states fell by over 0.1 eV. This record's values include no such further random structures.", "To scale any error here, 0.1 eV is 23% of this crystal's gap in HSE06. The tests and other runs of ours that the methods' notes cite mostly used earlier builds of the programs."], "on r²SCAN+rVV10": ["Aligned by the mean electrostatic potential, HSE06's valence-band top lies 0.16 eV below r²SCAN+rVV10's, and its conduction-band bottom 0.14 eV above r²SCAN+rVV10's, whose gap is 0.13 eV with the supercell's settings. Unless it is said below, a deep level stays put while those edges move, so its depth changes by that edge's shift.", "With r²SCAN+rVV10, VASP also relaxed the states that are stable or nearly so in a larger supercell, of 128 atoms whose images lie 17.2 Å apart, and corrected them likewise. That changed their energies by 0.00 eV at 0. In that cell they and the perfect crystal were last relaxed with four k-points in place of one, which by itself changed their energies by up to 0.01 eV. The results include those changes, while the structures are the first cell's. Any other charge takes the change of the nearest one that was repeated. Counting from the valence-band top, the first cell alone gave no level in the gap.", "The defect is neutral at every Fermi level, with no level in the gap.", "With the Fermi level at the valence-band top, the formation energy is 1.87 eV at a charge of +2. By these runs that charge is never stable, and in a larger cell the defect may not keep it.", "The chemical potentials rest on energies at 0 K in r²SCAN+rVV10, by our DFT code, of the elements, the host and any competing phases, each relaxed within its symmetry and searched for lower magnetic states in small cells. Those phases were picked from lists of known and predicted crystals by earlier calculations and learned potentials' estimates, so one may have been missed. Unmeasured cells that seem to be only the host with a little of the guest weren't counted.", "The formation energy depends only on the difference between the two chemical potentials, and other pairs may give the same."], "on HSE06": ["Our DFT code then relaxed the perfect cell and two of the defect's structures in HSE06, on the same lattice but without dispersion forces. The perfect cell's atoms hardly moved. The valence-band top is the perfect cell's highest level, moved by HSE06's step from its k-point to the true top, and the gap of 0.4 eV is HSE06's by our DFT code.", "At each structure's end our DFT code searched for a lower electronic state, with the net spin free. The atoms were held in that search, so it can miss a state that is lower only once they have moved. For the states that count it found none more than 0.03 eV lower.", "With r²SCAN+rVV10, VASP also relaxed the states that are stable or nearly so in a larger supercell, of 128 atoms whose images lie 17.2 Å apart, and corrected them likewise. That changed their energies by 0.00 eV at 0. In that cell they and the perfect crystal were last relaxed with four k-points in place of one, which by itself changed their energies by up to 0.01 eV. HSE06 wasn't run in that cell, and its energies at those charges are given the same changes. Any other charge takes the change of the nearest one that was repeated.", "The defect is neutral at every Fermi level, with no level found in the gap. No positive state was found to be stable in the gap. No negative state was found to be stable in the gap.", "Counting from the valence-band top, the study from r²SCAN+rVV10's energies, in the same gap, has no level in the gap.", "The defect's own relaxation in HSE06 gained 0.02 eV at +2 and 0.00 eV at 0."], "on DD-RSH-CAM": ["Our DFT code then relaxed the perfect cell and two of the defect's structures in DD-RSH-CAM, on the same lattice but without dispersion forces. The perfect cell's atoms hardly moved. The valence-band top is the perfect cell's highest level, moved by DD-RSH-CAM's step from its k-point to the true top, and the gap of 0.5 eV is DD-RSH-CAM's by our DFT code. DD-RSH-CAM's share of exact exchange falls from 100% at short range to 8% at long range, which is the inverse of the crystal's electronic permittivity, and is half way between at 0.4 Å.", "At each structure's end our DFT code searched for a lower electronic state, with the net spin free. The atoms were held in that search, so it can miss a state that is lower only once they have moved. For the states that count it found none more than 0.03 eV lower.", "With r²SCAN+rVV10, VASP also relaxed the states that are stable or nearly so in a larger supercell, of 128 atoms whose images lie 17.2 Å apart, and corrected them likewise. That changed their energies by 0.00 eV at 0. In that cell they and the perfect crystal were last relaxed with four k-points in place of one, which by itself changed their energies by up to 0.01 eV. DD-RSH-CAM wasn't run in that cell, and its energies at those charges are given the same changes. Any other charge takes the change of the nearest one that was repeated.", "The defect is neutral at every Fermi level, with no level found in the gap. No positive state was found to be stable in the gap. No negative state was found to be stable in the gap.", "Counting from the valence-band top, the study from r²SCAN+rVV10's energies, in HSE06's gap of 0.4 eV, has no level in the gap.", "The defect's own relaxation in DD-RSH-CAM gained 0.01 eV at +2 and 0.00 eV at 0."]}, "run_times": ["HSE06 single point, with a search for lower states, in our DFT code (54 atoms): 255 s on 8 vCPUs (AMD EPYC).", "HSE06 relaxation, with a search for lower states, in our DFT code (54 atoms): 146 s on 8 vCPUs (AMD EPYC).", "HSE06 band edges of the host in our DFT code (2 atoms): 5 s on 16 vCPUs (AMD EPYC).", "HSE06 relaxation, with a search for lower states, in our DFT code, 2 runs (54 atoms): 14 to 25 s each on one H200.", "DD-RSH-CAM single point, with a search for lower states, in our DFT code (54 atoms): 230 s on 8 vCPUs (AMD EPYC).", "DD-RSH-CAM relaxation, with a search for lower states, in our DFT code (54 atoms): 110 s on 8 vCPUs (AMD EPYC).", "DD-RSH-CAM band edges of the host in our DFT code (2 atoms): 8 s on 16 vCPUs (AMD EPYC).", "DD-RSH-CAM relaxation, with a search for lower states, in our DFT code, 2 runs (54 atoms): 18 to 19 s each on one H200.", "HSE06 single point of a reference in our DFT code, 2 runs (2 to 4 atoms): 9 to 28 s each on 8 vCPUs (AMD EPYC).", "r²SCAN+rVV10 single point, with a search for lower states, in our DFT code, 2 runs (54 atoms): 42 to 44 s each on 8 vCPUs (AMD EPYC).", "r²SCAN+rVV10 single point of a reference in our DFT code, 2 runs (2 to 4 atoms): 6 to 8 s each on 8 vCPUs (Intel Xeon)."]}